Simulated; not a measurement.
{"formula": "CsTlGeOSe2", "space_group": "C2/m", "property": "band gap", "method": {"name": "HSE06, without phonons or spin–orbit coupling, but for the values that name the coupling", "program": "dft", "known_error": "In our tests on 150 semiconductors to which it gave 1 to 4 eV, HSE06 missed the measured gap by 0.3 eV on average, and was up to about 1 eV too narrow in ionic ones."}, "notes": ["HSE06's band edges were sought on its k-mesh, at points where the ground state's bands lie at or near their edges, and where its own levels pointed to a narrower gap. So a place that symmetry doesn't fix is usually taken from those bands, and is only rough.", "The change that spin–orbit coupling makes to the gap is from HSE06 made self-consistent with it.", "In our tests on 16 gaps under 4 eV, HSE06 with the coupling was 0.2 eV narrower than measured on average, and it can be 1 eV narrower in an ionic crystal.", "Coordinates of k are in the reciprocal axes of the conventional cell."], "values": {"band_gap_eV": 2.88, "gap_type": "indirect", "valence_top_at": "zone-boundary point k = (0.5, 0.5, 0)", "conduction_bottom_at": "near k = (0.01, 0.57, −0.01)", "least_direct_gap_eV": 2.92, "least_direct_gap_at": "near k = (0, 0.55, 0)", "band_gap_with_spin_orbit_eV": 2.75, "least_direct_gap_with_spin_orbit_eV": 2.8}, "structure": {"cell": {"a": 13.534, "b": 6.807, "c": 10.24, "beta": 131.32}, "sites": [["Cs", "4i", 0.104, 0, 0.8849], ["Tl", "4i", 0.2737, 0, 0.3779], ["Ge", "4i", 0.43, 0, 0.8292], ["O", "4g", 0, 0.3139, 0], ["Se", "4i", 0.2048, 0, 0.6217], ["Se", "4i", 0.462, 0, 0.2744]], "relaxed_in": "r²SCAN+rVV10", "starting_structure": "a calculated one from the Open Quantum Materials Database"}, "ground_state": {"method": "r²SCAN+rVV10", "program": "dft", "energy_above_hull_meV_per_atom": 27, "band_gap_eV": 2.39, "band_gap_with_spin_orbit_eV": 2.29, "magnetic_order": "none"}, "notes_on_the_results": {"notes": ["The remaining notes are on the crystal's structure and ground state.", "The crystal's relaxation began in space group P-1 with 12 atoms in the primitive cell, and ended within 0.03 Å of the higher symmetry of space group C2/m."]}, "run_times": {"this_property": ["HSE06 single point with band energies, 2 runs (12 atoms): 12 s (12 k-points, bands at 3 k-points) and 40 s (36 k-points, bands at 7 k-points) on 16 vCPUs (Intel Xeon).", "HSE06+SOC single point with band energies (12 atoms, 12 k-points, bands at 3 k-points): 90 s on 32 vCPUs (Intel Xeon).", "Together these used 62 vCPU-minutes."]}}